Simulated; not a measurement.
{"formula": "CsNiF3", "space_group": "R-3m", "property": "Bader charges", "method": {"name": "r²SCAN+U (U = 2.4 eV on Ni), with Bader's analysis of the density", "program": "our DFT code", "known_error": "In our tests on over 100 crystals, our DFT code's and VASP's mean charges of an element differed by 0.01 e in the median, and by about 0.3 e at most, in perchlorates, where our DFT code's match a calculation with all the electrons."}, "notes": ["A Bader charge is not an oxidation state: in a salt it's usually smaller, and in an alloy it also counts how the atoms share the space.", "Our own script averages the atoms' charges, and gives any maximum of the density on a bond between two like atoms of a non-metal or metalloid to those atoms.", "The remaining notes are on the crystal's structure and ground state.", "In our tests on five chlorides and bromides, the gap in r²SCAN with a U was up to 1.5 eV too narrow. We have tested no fluoride, whose gap may be several eV too narrow.", "r²SCAN+U can choose the wrong magnetic order, or give one to a crystal that really has none."], "values": {"mean_charges_e": {"Cs": 0.93, "Ni": 1.46, "F": -0.8}, "mean_basin_volumes_Å3": {"Cs": 31.2, "Ni": 8.9, "F": 13.7}}, "structure": {"cell": {"a": 6.149, "c": 22.292}, "sites": [["Cs", "3a", 0, 0, 0], ["Cs", "6c", 0, 0, 0.2147], ["Ni", "3b", 0, 0, 0.5], ["Ni", "6c", 0, 0, 0.3793], ["F", "9e", 0.5, 0, 0], ["F", "18h", 0.1421, 0.8579, 0.5595]], "relaxed_in": "r²SCAN+U (U = 2.4 eV on Ni)", "starting_structure": "a calculated one from the Materials Project"}, "ground_state": {"method": "r²SCAN+U", "program": "our DFT code", "energy_above_hull_meV_per_atom": 0, "magnetic_order": "antiferromagnetic"}, "run_times": {"this_property": ["Our DFT code, r²SCAN+U single point with Bader charges (30 atoms, 98 k-points, spin-polarised): 42 s on 16 vCPUs (AMD EPYC)."]}}